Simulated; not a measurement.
{"material": "amorphous SiO₂/largely crystalline HfO₂ with an oxide layer of 75% V and 25% Y", "family": "dipole layers between amorphous silica and largely crystalline hafnia", "design": {"dopant": "V", "codopant": "Y", "share": 25}, "added_cations_1e14_per_cm2": {"V": 5.44, "Y": 1.81}, "method": "Learned potentials made this structure. NEP89 quenched the two films, and PET-MAD relaxed them, and then, with every mass set to 25 u, melted the middle of the stack at 5000 K, held it at 3200 K for 4.5 ps, cooled it to 1400 K in 9 ps and then to 100 K, and relaxed it. r²SCAN at 500 eV (PAW, Γ point, dipole correction) then relaxed it for up to 12 steps, towards 0.12 eV/Å. Atoms tagged 0 stayed where the potentials put them, and those tagged 2 moved as one body. The undoped stacks' and crystalline oxides' values were calculated beforehand in the DFT code, with the same PAW files. A threshold shift is the vacuum step of a blank, which is the same stack with a layer of HfO₂, less this stack's.", "check_against_measurements": "This method missed its check: for six elements, differences between mean shifts were 0.32 V off, where 0.25 was allowed and predicting no change gives 0.44. That supports a large change's direction, and not its size. The other quantities are unchecked. No measured shift was compared for V. Measured with Y alone, in other stacks: −0.14 V for 0.1 nm of its oxide, and −0.22 V for 0.7 nm (Zheng et al., IEEE Transactions on Electron Devices, 2022).", "limits": "There is no silicon channel, gate metal or fixed charge, and the layer was put at the interface by hand. The potentials have no explicit long-range electrostatics. PET-MAD's energies favour large dipoles more than r²SCAN's do, so it probably exaggerates differences between layers. The slab's free faces can set its gap. The melt's height is fixed by an assumed volume for each oxide, which the added thickness mostly repeats.", "note": "This is one small glass. Its step scatters from glass to glass by 0.6 to 1.2 V, depending on the layer, so only the mean of many is a prediction. A state's shares are as the DFT code divides it among the atoms, and another division would give other shares.", "zero_of_the_shifts": "The blank only adds HfO₂ to HfO₂, which should shift nothing, yet its vacuum step lies 0.26 ± 0.05 V from that of the stack with no layer, for an unknown cause. So the zero of these shifts is unsure by about that much, and those from the blank were mostly more negative than the measured ones.", "threshold_shift_of_all_cells_V": {"mean": -0.318, "standard_error": 0.074, "cells": 126, "mean_from_the_stack_with_no_layer": -0.05}, "r2SCAN": {"vacuum_step_hafnia_less_silica_eV": -1.939, "slab_gap_eV": 1.676, "highest_filled_state_shares": {"O": 0.95, "Si": 0.04, "Hf": 0.0, "V": 0.0, "Y": 0.0}, "lowest_empty_state_shares": {"O": 0.23, "Si": 0.0, "Hf": 0.02, "V": 0.74, "Y": 0.0}, "threshold_shift_V": 0.973, "largest_force_left_eV_per_angstrom": 0.15, "dopants": {"V": {"effective_coordination_number": 3.6, "oxygen_bond_angstrom": 1.715, "share_of_its_oxygens_on_Si": 0.18, "share_of_its_oxygens_on_Hf": 0.5}, "Y": {"effective_coordination_number": 5.25, "oxygen_bond_angstrom": 2.275, "share_of_its_oxygens_on_Si": 0.42, "share_of_its_oxygens_on_Hf": 0.33}}, "Si_O_Si_bridges": 44, "oxygens_on_one_Si": 9, "O_O_bonds": 0}, "HSE06_on_that_structure": {"vacuum_step_hafnia_less_silica_eV": -2.051, "slab_gap_eV": 2.961}, "structure_from_the_learned_potentials": {"cell_angstrom": [10.5, 10.5, 30.0], "elements": "O Si Si Si O O O Si O O O O O O O Si O O Si Si O O Si O O Si O O Si O Si O Si O Si O O O Si O O O O O Si Si O O O Si O O O O Si O O Si O O O O O Si O Si O Si Si Si O O O O Hf O O O Hf Hf O Hf O Hf Hf O O Hf O O O O Hf O O O O Hf Hf O O O Hf O O Hf O O O O Hf O Hf Hf O O Hf Hf Hf O O O O O O O O O Hf O O Hf Hf Hf Hf O O O O Hf O O O O O V O O O O V O V O O V O V Y O V Y O O O O O O O O", "tags": "00010101100101010011101101110001011110000001000010010101011110101100010112121211111222221212111212222222112122211212121121221211112122121122211111111111111111111111111111", "positions_angstrom": [[7.743, 0.365, 5.755], [9.655, 6.299, 8.374], [7.18, 1.645, 6.63], [8.685, 6.358, 11.09], [1.966, 5.513, 5.957], [2.753, 3.84, 9.991], [10.245, 7.582, 7.589], [2.263, 9.316, 10.547], [1.61, 0.24, 11.08], [6.762, 8.245, 5.56], [7.498, 1.3, 8.208], [9.653, 10.366, 10.376], [8.402, 5.485, 7.723], [2.035, 9.387, 15.152], [0.429, 5.288, 8.295], [8.24, 3.579, 14.084], [3.124, 0.401, 6.981], [3.268, 7.054, 7.719], [0.977, 6.933, 11.999], [2.957, 4.46, 11.496], [4.572, 10.102, 14.411], [9.973, 4.476, 6.003], [5.465, 6.007, 11.305], [3.302, 6.972, 14.946], [5.882, 6.712, 7.548], [9.179, 3.307, 11.328], [8.299, 8.135, 11.658], [7.083, 9.896, 10.288], [1.796, 0.036, 7.851], [5.55, 1.588, 6.43], [4.544, 6.226, 8.306], [1.21, 8.137, 10.952], [3.195, 3.532, 8.398], [9.112, 7.006, 9.675], [7.084, 1.53, 12.361], [7.985, 0.107, 12.514], [7.156, 2.418, 13.732], [1.057, 1.199, 8.746], [6.973, 10.341, 8.757], [4.412, 6.795, 5.421], [4.245, 4.676, 7.924], [9.366, 8.758, 5.569], [4.045, 2.17, 8.506], [4.578, 4.695, 11.666], [7.913, 9.271, 6.15], [8.308, 4.665, 6.326], [7.144, 5.593, 5.522], [2.264, 9.379, 8.897], [7.809, 2.408, 11.195], [2.872, 6.86, 6.142], [5.365, 10.351, 8.399], [4.829, 6.522, 9.891], [7.734, 9.245, 7.798], [3.7, 9.126, 11.222], [6.051, 6.814, 5.936], [10.419, 2.381, 10.807], [7.751, 3.126, 6.3], [8.458, 9.663, 11.235], [8.085, 7.86, 16.918], [1.188, 7.538, 13.49], [7.487, 5.065, 14.11], [1.903, 3.441, 7.386], [9.065, 4.705, 10.59], [0.908, 4.65, 6.863], [2.505, 3.712, 12.924], [1.892, 7.689, 14.882], [0.64, 10.018, 6.88], [0.274, 8.526, 6.389], [4.538, 0.976, 7.548], [0.407, 0.952, 10.249], [1.712, 7.989, 5.751], [0.115, 5.874, 19.037], [5.288, 9.368, 19.499], [2.232, 5.785, 22.758], [9.119, 2.125, 17.147], [10.205, 2.29, 22.551], [7.585, 3.244, 17.954], [2.233, 9.286, 22.761], [7.271, 2.536, 19.867], [5.39, 5.77, 20.251], [9.144, 1.628, 19.208], [9.236, 5.864, 20.491], [7.229, 7.834, 14.214], [3.698, 9.284, 24.158], [6.363, 0.541, 23.056], [7.478, 2.293, 22.759], [4.95, 5.791, 22.574], [6.363, 7.539, 23.056], [8.837, 3.237, 15.536], [4.993, 0.538, 24.531], [6.231, 3.991, 20.955], [7.809, 4.041, 24.575], [0.143, 9.116, 20.31], [9.57, 5.634, 16.67], [8.951, 3.802, 20.577], [7.475, 9.291, 22.761], [3.158, 0.277, 17.037], [3.698, 2.284, 24.158], [8.955, 2.29, 24.139], [10.247, 7.54, 24.506], [7.807, 0.542, 24.574], [10.204, 5.789, 22.551], [3.697, 5.785, 24.156], [4.95, 9.29, 22.575], [1.003, 7.396, 20.951], [4.005, 2.394, 20.594], [2.55, 7.534, 24.574], [9.385, 3.552, 12.948], [2.55, 4.035, 24.574], [4.994, 7.536, 24.531], [1.118, 0.535, 23.039], [3.9, 4.418, 15.177], [2.127, 5.726, 20.008], [1.118, 4.035, 23.036], [3.482, 0.552, 21.048], [2.55, 0.534, 24.579], [1.868, 9.021, 17.411], [8.955, 5.788, 24.138], [0.056, 2.44, 20.388], [10.356, 9.078, 18.21], [10.249, 4.036, 24.507], [8.891, 8.066, 20.454], [10.246, 0.539, 24.507], [4.994, 4.038, 24.532], [6.236, 7.494, 21.037], [4.951, 2.291, 22.575], [6.964, 0.648, 20.972], [9.984, 6.368, 12.107], [3.767, 9.162, 20.588], [7.784, 9.882, 18.632], [2.233, 2.283, 22.76], [3.901, 6.204, 16.748], [1.118, 7.536, 23.036], [8.954, 9.289, 24.139], [7.067, 9.242, 20.354], [7.477, 5.79, 22.759], [1.068, 4.165, 20.936], [3.641, 7.034, 20.368], [7.808, 7.539, 24.573], [6.363, 4.04, 23.057], [10.203, 9.289, 22.551], [1.075, 7.46, 16.279], [0.537, 0.517, 20.942], [2.064, 9.274, 19.406], [5.249, 5.692, 18.227], [2.16, 1.725, 17.701], [1.29, 4.485, 15.476], [5.307, 6.973, 12.668], [3.67, 4.446, 20.355], [5.796, 6.293, 15.754], [8.739, 9.296, 17.389], [2.756, 1.674, 14.623], [0.478, 5.111, 17.288], [2.761, 2.934, 16.819], [0.658, 1.183, 17.167], [2.56, 3.626, 14.718], [3.492, 7.981, 17.459], [6.409, 6.494, 14.122], [5.46, 9.437, 12.26], [8.767, 0.221, 16.396], [3.262, 0.177, 15.177], [7.34, 5.545, 17.332], [2.312, 5.498, 17.941], [5.602, 1.032, 12.104], [5.368, 2.116, 19.314], [2.111, 2.185, 19.39], [7.07, 5.915, 11.264], [0.094, 3.548, 17.853], [7.555, 5.856, 19.462], [2.09, 5.819, 11.601]]}, "structure_after_r2SCAN": {"cell_angstrom": [10.5, 10.5, 30.0], "elements": "O Si Si Si O O O Si O O O O O O O Si O O Si Si O O Si O O Si O O Si O Si O Si O Si O O O Si O O O O O Si Si O O O Si O O O O Si O O Si O O O O O Si O Si O Si Si Si O O O O Hf O O O Hf Hf O Hf O Hf Hf O O Hf O O O O Hf O O O O Hf Hf O O O Hf O O Hf O O O O Hf O Hf Hf O O Hf Hf Hf O O O O O O O O O Hf O O Hf Hf Hf Hf O O O O Hf O O O O O V O O O O V O V O O V O V Y O V Y O O O O O O O O", "tags": "00010101100101010011101101110001011110000001000010010101011110101100010112121211111222221212111212222222112122211212121121221211112122121122211111111111111111111111111111", "positions_angstrom": [[7.743, 0.365, 5.755], [9.655, 6.299, 8.374], [7.18, 1.645, 6.63], [8.716, 6.333, 11.098], [1.966, 5.513, 5.957], [2.785, 3.858, 9.982], [10.245, 7.582, 7.589], [2.177, 9.275, 10.522], [1.495, 0.168, 11.084], [6.762, 8.245, 5.56], [7.498, 1.3, 8.208], [9.592, 10.355, 10.281], [8.402, 5.485, 7.723], [2.447, 9.4, 14.852], [0.429, 5.288, 8.295], [8.438, 3.407, 14.074], [3.124, 0.401, 6.981], [3.268, 7.054, 7.719], [1.0, 6.913, 11.897], [3.013, 4.452, 11.477], [5.067, 9.942, 14.385], [9.973, 4.476, 6.003], [5.506, 6.041, 11.351], [3.176, 6.738, 14.711], [5.882, 6.712, 7.548], [9.139, 3.301, 11.226], [8.356, 8.098, 11.614], [7.052, 9.837, 10.274], [1.796, 0.036, 7.851], [5.55, 1.588, 6.43], [4.544, 6.226, 8.306], [1.156, 8.023, 10.745], [3.195, 3.532, 8.398], [9.048, 6.989, 9.659], [7.105, 1.5, 12.331], [7.995, 0.074, 12.456], [7.267, 2.335, 13.72], [1.057, 1.199, 8.746], [6.973, 10.341, 8.757], [4.412, 6.795, 5.421], [4.245, 4.676, 7.924], [9.366, 8.758, 5.569], [4.045, 2.17, 8.506], [4.62, 4.736, 11.702], [7.913, 9.271, 6.15], [8.308, 4.665, 6.326], [7.144, 5.593, 5.522], [2.264, 9.379, 8.897], [7.782, 2.389, 11.146], [2.872, 6.86, 6.142], [5.365, 10.351, 8.399], [4.964, 6.512, 9.89], [7.734, 9.245, 7.798], [3.581, 9.082, 11.252], [6.051, 6.814, 5.936], [10.378, 2.375, 10.718], [7.751, 3.126, 6.3], [8.456, 9.626, 11.19], [8.407, 7.474, 16.606], [1.205, 7.737, 13.269], [7.692, 4.831, 14.484], [1.903, 3.441, 7.386], [8.98, 4.7, 10.486], [0.908, 4.65, 6.863], [2.588, 3.568, 12.811], [1.965, 7.76, 14.643], [0.64, 10.018, 6.88], [0.274, 8.526, 6.389], [4.538, 0.976, 7.548], [0.357, 0.929, 10.209], [1.712, 7.989, 5.751], [0.377, 5.473, 18.829], [5.541, 9.071, 19.192], [2.541, 5.515, 22.441], [9.475, 1.723, 16.898], [10.514, 2.02, 22.234], [7.939, 2.881, 17.615], [2.542, 9.016, 22.444], [7.576, 2.252, 19.516], [5.668, 5.512, 19.881], [9.413, 1.259, 18.962], [9.418, 5.588, 20.18], [7.731, 7.542, 14.002], [4.007, 9.014, 23.841], [6.672, 0.271, 22.739], [7.787, 2.022, 22.442], [5.259, 5.52, 22.257], [6.672, 7.269, 22.74], [9.308, 2.818, 15.29], [5.302, 0.268, 24.214], [6.48, 3.698, 20.624], [8.118, 3.771, 24.258], [0.419, 8.868, 20.065], [9.882, 5.219, 16.524], [9.225, 3.507, 20.276], [7.784, 9.021, 22.444], [3.56, 0.24, 16.883], [4.007, 2.014, 23.841], [9.264, 2.019, 23.822], [10.556, 7.27, 24.189], [8.116, 0.272, 24.257], [10.512, 5.519, 22.234], [4.006, 5.514, 23.839], [5.259, 9.02, 22.258], [1.323, 7.155, 20.647], [4.384, 2.17, 20.284], [2.859, 7.264, 24.258], [9.406, 3.589, 12.811], [2.859, 3.765, 24.257], [5.302, 7.266, 24.214], [1.427, 0.265, 22.722], [4.181, 4.331, 14.888], [2.398, 5.487, 19.745], [1.427, 3.764, 22.719], [3.837, 0.325, 20.748], [2.859, 0.264, 24.262], [1.98, 9.108, 17.146], [9.264, 5.518, 23.822], [0.341, 2.179, 20.077], [10.534, 8.896, 18.041], [10.558, 3.766, 24.19], [9.163, 7.775, 20.144], [10.555, 0.269, 24.19], [5.302, 3.768, 24.215], [6.558, 7.195, 20.711], [5.26, 2.021, 22.258], [7.24, 0.36, 20.649], [10.04, 6.28, 12.061], [4.014, 8.932, 20.281], [7.944, 9.534, 18.217], [2.542, 2.013, 22.443], [4.073, 6.235, 16.459], [1.426, 7.266, 22.719], [9.263, 9.019, 23.822], [7.324, 8.964, 20.003], [7.786, 5.52, 22.442], [1.403, 3.853, 20.641], [3.934, 6.786, 20.041], [8.117, 7.269, 24.256], [6.672, 3.77, 22.74], [10.512, 9.019, 22.234], [1.048, 7.743, 15.977], [0.864, 0.278, 20.648], [2.3, 9.077, 19.141], [5.481, 5.522, 17.85], [2.455, 1.619, 17.454], [1.547, 4.256, 15.389], [5.4, 7.096, 12.633], [3.96, 4.206, 19.978], [5.908, 6.444, 15.413], [9.008, 8.951, 17.065], [3.305, 1.572, 14.401], [0.791, 4.689, 17.09], [3.109, 2.828, 16.595], [1.063, 0.696, 16.91], [2.869, 3.459, 14.564], [3.626, 7.986, 17.079], [6.712, 6.374, 13.881], [5.42, 9.461, 12.094], [9.104, -0.146, 16.064], [3.726, 0.081, 15.055], [7.534, 5.333, 16.889], [2.513, 5.406, 17.645], [5.61, 1.056, 12.063], [5.679, 1.846, 18.951], [2.497, 1.919, 19.14], [7.137, 5.826, 11.641], [0.544, 3.045, 17.706], [7.801, 5.522, 19.085], [2.151, 5.804, 11.642]]}, "run_times": ["melt and quench of 2 cells with the learned potential PET-MAD, 64 runs (170 atoms): 2,615 to 6,395 s each on 4 vCPUs (AMD EPYC, Intel Xeon).", "r²SCAN relaxation, 128 runs (170 atoms): 99 to 728 s each on 16 vCPUs (AMD EPYC, Intel Xeon).", "HSE06 single point, 4 runs (170 atoms): 606 to 1,028 s each on 16 vCPUs (AMD EPYC, Intel Xeon)."]}